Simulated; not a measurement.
{"material": "amorphous SiO₂/largely crystalline HfO₂ with an oxide layer of 50% Ce and 50% W", "family": "dipole layers between amorphous silica and largely crystalline hafnia", "design": {"dopant": "Ce", "codopant": "W", "share": 50}, "added_cations_1e14_per_cm2": {"Ce": 3.63, "W": 3.63}, "method": "Learned potentials made this structure. NEP89 quenched the two films, and PET-MAD relaxed them, and then, with every mass set to 25 u, melted the middle of the stack at 5000 K, held it at 3200 K for 4.5 ps, cooled it to 1400 K in 9 ps and then to 100 K, and relaxed it. r²SCAN at 500 eV (PAW, Γ point, dipole correction) then relaxed it for up to 12 steps, towards 0.12 eV/Å. Atoms tagged 0 stayed where the potentials put them, and those tagged 2 moved as one body. The undoped stacks' and crystalline oxides' values were calculated beforehand in the DFT code, with the same PAW files. A threshold shift is the vacuum step of a blank, which is the same stack with a layer of HfO₂, less this stack's.", "check_against_measurements": "This method missed its check: for six elements, differences between mean shifts were 0.32 V off, where 0.25 was allowed and predicting no change gives 0.44. That supports a large change's direction, and not its size. The other quantities are unchecked. No measured shift was compared for Ce. No measured shift was compared for W.", "limits": "There is no silicon channel, gate metal or fixed charge, and the layer was put at the interface by hand. The potentials have no explicit long-range electrostatics. PET-MAD's energies favour large dipoles more than r²SCAN's do, so it probably exaggerates differences between layers. The slab's free faces can set its gap. The melt's height is fixed by an assumed volume for each oxide, which the added thickness mostly repeats.", "note": "This is one small glass. Its step scatters from glass to glass by 0.6 to 1.2 V, depending on the layer, so only the mean of many is a prediction. A state's shares are as the DFT code divides it among the atoms, and another division would give other shares.", "zero_of_the_shifts": "The blank only adds HfO₂ to HfO₂, which should shift nothing, yet its vacuum step lies 0.26 ± 0.05 V from that of the stack with no layer, for an unknown cause. So the zero of these shifts is unsure by about that much, and those from the blank were mostly more negative than the measured ones.", "threshold_shift_of_all_cells_V": {"mean": -0.465, "standard_error": 0.059, "cells": 124, "mean_from_the_stack_with_no_layer": -0.196}, "r2SCAN": {"vacuum_step_hafnia_less_silica_eV": -0.986, "slab_gap_eV": 1.515, "highest_filled_state_shares": {"O": 0.95, "Si": 0.0, "Hf": 0.05, "W": 0.0, "Ce": 0.0}, "lowest_empty_state_shares": {"O": 0.03, "Si": 0.0, "Hf": 0.0, "W": 0.0, "Ce": 0.97}, "threshold_shift_V": 0.252, "largest_force_left_eV_per_angstrom": 0.104, "dopants": {"Ce": {"effective_coordination_number": 4.74, "oxygen_bond_angstrom": 2.21, "share_of_its_oxygens_on_Si": 0.12, "share_of_its_oxygens_on_Hf": 0.29}, "W": {"effective_coordination_number": 4.87, "oxygen_bond_angstrom": 1.85, "share_of_its_oxygens_on_Si": 0.22, "share_of_its_oxygens_on_Hf": 0.17}}, "Si_O_Si_bridges": 45, "oxygens_on_one_Si": 6, "O_O_bonds": 0}, "structure_from_the_learned_potentials": {"cell_angstrom": [10.5, 10.5, 30.0], "elements": "O O Si O O O O O O O Si O O O Si Si O O Si Si O O Si Si O O Si O Si Si O Si Si Si Si Si O Si Si O Si O Si O O O O O Si O O O O O O Si O O O O O O O Si O O Si O O O O O O Hf Hf Hf O O O Hf O O O O O Hf O O O Hf Hf Hf O O O Hf O O O O O Hf O O O O O O O Hf O O O O Hf O Hf O O Hf Hf O O O Hf O O O O O Hf O Hf Hf Hf Hf O Hf O O O Hf O Hf O W Ce O O O O O W O W O O O O O W O O Ce O O Ce O O O O Ce", "tags": "1010001011010010111101101000001110001111111110101111000010000010000101112211222121112211111212222121121221212212111112122111222222211112111222211111111111111111111111111111", "positions_angstrom": [[8.5, 8.635, 9.946], [10.096, 2.97, 5.997], [1.11, 9.733, 11.334], [10.276, 7.886, 8.12], [8.275, 9.634, 7.477], [0.673, 5.413, 7.239], [8.464, 5.118, 10.155], [6.567, 9.819, 5.332], [1.173, 6.297, 9.67], [1.55, 0.308, 12.449], [7.968, 6.648, 6.346], [5.796, 6.21, 12.807], [10.433, 0.871, 7.542], [6.603, 4.826, 8.338], [6.24, 7.424, 11.814], [10.237, 1.318, 5.987], [4.279, 3.738, 12.563], [1.76, 1.091, 15.004], [7.469, 1.634, 11.545], [2.361, 5.517, 10.447], [8.426, 7.992, 5.49], [3.325, 1.985, 10.911], [5.641, 4.612, 12.488], [3.906, 7.888, 7.896], [3.629, 6.483, 10.715], [9.047, 0.356, 5.362], [1.273, 0.52, 8.372], [5.052, 3.951, 6.516], [8.095, 9.594, 5.864], [8.754, 8.41, 8.429], [6.122, 4.401, 10.952], [3.709, 8.098, 10.821], [3.062, 2.683, 9.497], [2.573, 0.771, 5.833], [4.541, 2.48, 6.967], [5.128, 10.182, 5.997], [2.29, 8.62, 11.369], [2.541, 0.366, 13.763], [8.566, 9.179, 11.434], [7.66, 8.114, 12.348], [6.894, 5.331, 9.861], [5.001, 8.471, 11.743], [4.366, 2.151, 12.128], [2.833, 4.271, 9.562], [9.11, 4.275, 13.731], [2.347, 10.496, 7.268], [6.48, 3.939, 13.683], [4.578, 6.407, 7.747], [9.194, 3.668, 9.994], [10.287, 3.655, 11.216], [6.482, 6.839, 10.313], [8.156, 2.436, 10.287], [7.896, 7.128, 7.915], [5.435, 1.147, 6.679], [3.135, 2.264, 6.171], [9.962, 4.317, 6.959], [10.134, 9.199, 11.84], [4.354, 2.448, 8.574], [2.32, 7.533, 7.657], [6.473, 6.124, 5.989], [8.878, 5.3, 6.236], [1.109, 0.936, 5.152], [4.025, 8.627, 9.328], [0.96, 6.769, 8.132], [9.624, 3.639, 8.406], [4.681, 8.892, 6.882], [5.628, 5.337, 7.14], [1.764, 1.984, 8.873], [3.78, 10.468, 5.073], [2.892, 9.448, 14.475], [3.868, 1.174, 13.292], [0.992, 10.184, 9.75], [5.773, 5.665, 22.916], [7.028, 2.163, 24.498], [8.564, 3.947, 19.696], [5.962, 2.189, 20.774], [8.496, 5.667, 23.103], [5.773, 2.164, 22.916], [5.736, 0.414, 24.872], [3.38, 7.419, 19.717], [5.734, 7.42, 24.872], [10.207, 5.728, 15.64], [1.882, 0.42, 20.906], [1.194, 3.89, 14.113], [0.481, 3.916, 24.864], [9.612, 7.416, 23.391], [10.282, 0.032, 16.758], [9.866, 7.355, 21.14], [7.173, 0.51, 20.839], [3.312, 0.353, 19.453], [8.662, 0.328, 19.492], [7.03, 9.162, 24.498], [7.135, 7.438, 21.019], [3.248, 2.166, 23.112], [5.776, 9.161, 22.914], [9.61, 3.916, 23.39], [0.482, 0.415, 24.865], [7.426, 9.1, 19.213], [8.498, 9.165, 23.104], [4.619, 3.849, 21.169], [4.685, 5.772, 19.369], [4.36, 7.418, 23.402], [9.312, 7.178, 17.458], [8.177, 7.414, 24.921], [2.922, 3.916, 24.924], [4.63, 7.459, 21.305], [5.734, 3.918, 24.873], [2.157, 2.268, 19.156], [8.175, 3.916, 24.916], [1.772, 9.164, 24.498], [9.877, 3.961, 21.263], [0.48, 7.415, 24.865], [8.302, 9.607, 15.02], [9.736, 2.172, 19.343], [6.083, 5.706, 20.805], [4.719, 1.937, 19.164], [0.752, 2.176, 20.736], [0.524, 5.66, 22.908], [7.141, 2.648, 19.045], [1.774, 5.663, 24.496], [7.029, 5.666, 24.497], [7.818, 0.661, 17.557], [4.636, 0.426, 21.242], [9.909, 9.221, 19.306], [9.611, 0.416, 23.392], [3.245, 9.168, 23.112], [2.921, 0.416, 24.927], [3.246, 5.667, 23.11], [0.52, 2.164, 22.91], [8.177, 0.414, 24.919], [4.362, 0.416, 23.403], [9.888, 0.402, 21.246], [8.606, 7.469, 19.457], [0.772, 9.161, 20.782], [6.023, 9.192, 20.754], [4.362, 3.918, 23.401], [2.195, 5.73, 19.301], [3.348, 4.019, 19.529], [4.376, 2.024, 15.914], [0.522, 9.161, 22.91], [8.494, 2.165, 23.104], [1.774, 2.165, 24.496], [2.92, 7.416, 24.925], [0.814, 5.658, 20.839], [1.876, 3.911, 21.042], [0.3, 4.63, 12.831], [9.238, 7.451, 14.722], [1.867, 5.061, 11.884], [3.806, 3.834, 17.542], [7.059, 1.561, 15.293], [9.47, 2.08, 15.259], [7.487, 3.951, 16.116], [8.737, 0.53, 16.0], [10.076, 5.516, 19.157], [0.324, 5.952, 17.304], [1.921, 7.421, 21.15], [8.116, 2.068, 12.925], [1.664, 7.11, 17.091], [7.179, 3.93, 21.172], [2.835, 0.41, 17.432], [7.924, 3.123, 14.559], [7.529, 5.66, 19.273], [4.613, 9.131, 19.306], [2.369, 2.568, 16.545], [2.123, 9.026, 19.179], [7.809, 0.068, 11.393], [5.832, 2.567, 17.135], [5.854, 1.762, 11.618], [10.374, 6.362, 13.03], [0.932, 4.232, 17.305], [0.318, 8.485, 14.942], [1.802, 9.421, 16.328]]}, "structure_after_r2SCAN": {"cell_angstrom": [10.5, 10.5, 30.0], "elements": "O O Si O O O O O O O Si O O O Si Si O O Si Si O O Si Si O O Si O Si Si O Si Si Si Si Si O Si Si O Si O Si O O O O O Si O O O O O O Si O O O O O O O Si O O Si O O O O O O Hf Hf Hf O O O Hf O O O O O Hf O O O Hf Hf Hf O O O Hf O O O O O Hf O O O O O O O Hf O O O O Hf O Hf O O Hf Hf O O O Hf O O O O O Hf O Hf Hf Hf Hf O Hf O O O Hf O Hf O W Ce O O O O O W O W O O O O O W O O Ce O O Ce O O O O Ce", "tags": "1010001011010010111101101000001110001111111110101111000010000010000101112211222121112211111212222121121221212212111112122111222222211112111222211111111111111111111111111111", "positions_angstrom": [[8.516, 8.687, 9.94], [10.096, 2.97, 5.997], [1.129, 9.724, 11.325], [10.276, 7.886, 8.12], [8.275, 9.634, 7.477], [0.673, 5.413, 7.239], [8.481, 5.162, 10.136], [6.567, 9.819, 5.332], [1.174, 6.303, 9.674], [1.594, 0.31, 12.418], [7.968, 6.648, 6.346], [5.788, 6.275, 12.779], [10.433, 0.871, 7.542], [6.603, 4.826, 8.338], [6.252, 7.472, 11.783], [10.237, 1.318, 5.987], [4.344, 3.764, 12.618], [1.801, 1.167, 14.93], [7.522, 1.697, 11.553], [2.394, 5.524, 10.4], [8.426, 7.992, 5.49], [3.36, 2.07, 10.92], [5.674, 4.672, 12.484], [3.906, 7.888, 7.896], [3.66, 6.498, 10.648], [9.047, 0.356, 5.362], [1.273, 0.52, 8.372], [5.052, 3.951, 6.516], [8.095, 9.594, 5.864], [8.754, 8.41, 8.429], [6.134, 4.448, 10.946], [3.717, 8.111, 10.796], [3.062, 2.702, 9.486], [2.573, 0.771, 5.833], [4.541, 2.48, 6.967], [5.128, 10.182, 5.997], [2.294, 8.597, 11.363], [2.59, 0.402, 13.726], [8.588, 9.223, 11.428], [7.665, 8.164, 12.327], [6.908, 5.364, 9.847], [5.007, 8.51, 11.709], [4.42, 2.199, 12.121], [2.833, 4.292, 9.482], [9.225, 4.39, 13.713], [2.347, 10.496, 7.268], [6.574, 4.067, 13.667], [4.578, 6.407, 7.747], [9.223, 3.715, 10.001], [10.318, 3.74, 11.219], [6.504, 6.881, 10.288], [8.19, 2.482, 10.283], [7.896, 7.128, 7.915], [5.435, 1.147, 6.679], [3.135, 2.264, 6.171], [9.962, 4.317, 6.959], [10.152, 9.205, 11.858], [4.354, 2.448, 8.574], [2.32, 7.533, 7.657], [6.473, 6.124, 5.989], [8.878, 5.3, 6.236], [1.109, 0.936, 5.152], [4.016, 8.662, 9.31], [0.96, 6.769, 8.132], [9.624, 3.639, 8.406], [4.681, 8.892, 6.882], [5.628, 5.337, 7.14], [1.766, 1.975, 8.894], [3.78, 10.468, 5.073], [2.977, 9.524, 14.489], [3.927, 1.169, 13.24], [0.994, 10.166, 9.742], [5.849, 5.89, 22.828], [7.104, 2.388, 24.409], [8.622, 4.164, 19.608], [6.031, 2.419, 20.687], [8.572, 5.892, 23.014], [5.85, 2.389, 22.827], [5.812, 0.639, 24.784], [3.447, 7.644, 19.607], [5.81, 7.645, 24.783], [10.434, 5.927, 15.609], [1.954, 0.635, 20.836], [1.319, 3.964, 14.13], [0.557, 4.141, 24.776], [9.688, 7.64, 23.302], [10.412, 0.23, 16.777], [9.941, 7.554, 21.056], [7.236, 0.743, 20.736], [3.387, 0.592, 19.388], [8.748, 0.52, 19.436], [7.106, 9.387, 24.409], [7.21, 7.653, 20.94], [3.324, 2.391, 23.023], [5.852, 9.386, 22.826], [9.686, 4.14, 23.301], [0.558, 0.64, 24.776], [7.498, 9.303, 19.139], [8.574, 9.39, 23.015], [4.688, 4.073, 21.062], [4.726, 5.989, 19.282], [4.436, 7.643, 23.314], [9.513, 7.38, 17.395], [8.253, 7.639, 24.832], [2.998, 4.141, 24.836], [4.703, 7.684, 21.197], [5.81, 4.143, 24.784], [2.214, 2.47, 19.093], [8.251, 4.14, 24.828], [1.849, 9.389, 24.409], [9.951, 4.188, 21.171], [0.556, 7.64, 24.776], [8.471, 9.746, 15.022], [9.779, 2.385, 19.274], [6.146, 5.925, 20.715], [4.786, 2.149, 19.078], [0.817, 2.398, 20.653], [0.6, 5.884, 22.82], [7.158, 2.929, 18.921], [1.85, 5.888, 24.408], [7.105, 5.89, 24.409], [7.928, 0.861, 17.519], [4.704, 0.649, 21.145], [9.983, 9.416, 19.243], [9.687, 0.641, 23.303], [3.322, 9.393, 23.023], [2.998, 0.641, 24.838], [3.322, 5.892, 23.022], [0.597, 2.388, 22.821], [8.253, 0.639, 24.831], [4.438, 0.641, 23.314], [9.967, 0.615, 21.161], [8.678, 7.68, 19.396], [0.854, 9.385, 20.704], [6.087, 9.409, 20.668], [4.438, 4.143, 23.312], [2.222, 5.947, 19.176], [3.4, 4.228, 19.433], [4.434, 2.369, 15.672], [0.599, 9.386, 22.821], [8.57, 2.39, 23.015], [1.851, 2.39, 24.408], [2.996, 7.641, 24.836], [0.879, 5.871, 20.765], [1.955, 4.139, 20.955], [0.415, 4.696, 12.834], [9.408, 7.599, 14.689], [1.976, 5.022, 11.849], [3.898, 4.007, 17.457], [7.157, 1.701, 15.278], [9.579, 2.239, 15.238], [7.556, 4.113, 16.069], [8.878, 0.692, 15.988], [10.153, 5.695, 19.073], [0.522, 6.145, 17.298], [2.004, 7.65, 21.032], [8.186, 2.18, 12.912], [1.866, 7.306, 17.035], [7.257, 4.146, 21.09], [3.018, 0.67, 17.329], [8.006, 3.248, 14.534], [7.595, 5.888, 19.188], [4.682, 9.35, 19.211], [2.453, 2.795, 16.338], [2.188, 9.279, 19.05], [7.877, 0.13, 11.423], [5.868, 2.749, 17.055], [5.908, 1.812, 11.618], [10.554, 6.438, 13.014], [1.074, 4.415, 17.255], [0.436, 8.67, 14.937], [1.938, 9.601, 16.378]]}, "run_times": ["melt and quench of 2 cells with the learned potential PET-MAD, 64 runs (172 atoms): 3,196 to 5,453 s each on 4 vCPUs (AMD EPYC).", "r²SCAN relaxation, 128 runs (172 atoms): 432 to 8,788 s each on 16 vCPUs (AMD EPYC, Intel Xeon).", "HSE06 single point, 4 runs (172 atoms): 599 to 1,943 s each on 16 vCPUs (AMD EPYC, Intel Xeon)."]}